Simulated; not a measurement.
{"formula": "NaLaP2O7", "space_group": "Pnma", "property": "large polarons", "method": {"name": "r²SCAN, by Fröhlich's model and Feynman's solution of it, from the band masses, the Born charges and the vibrations at Γ", "program": "dft", "known_error": "In our tests on six simple semiconductors and halides, the electrons' coupling lay within 20% of the value that follows from measurements in five (listed by Devreese, arXiv:cond-mat/0004497) and was half of it in CuCl (whose measured phonon we took from memory), and holes, edges of d or f bands and compounds of Pb, Bi or Po weren't tested."}, "notes": ["The remaining notes are on the crystal's structure and ground state.", "The gap in r²SCAN is typically 20 to 30% too narrow, by our tests."], "caution": "Some of these results are doubtful; see the notes after them.", "values": {"electron_frohlich_coupling": null, "electron_polaron_binding_meV": null, "electron_polaron_mass_m_e": null, "hole_frohlich_coupling": null, "hole_polaron_binding_meV": null, "hole_polaron_mass_m_e": null, "mean_longitudinal_polar_phonon_meV": null}, "structure": {"cell": {"a": 8.654, "b": 5.324, "c": 12.733}, "sites": [["Na", "4c", 0.1203, 0.25, 0.0792], ["La", "4c", 0.1803, 0.25, 0.764], ["P", "4c", 0.0176, 0.25, 0.3194], ["P", "4c", 0.2681, 0.25, 0.4673], ["O", "4c", 0.0866, 0.25, 0.4362], ["O", "4c", 0.2697, 0.25, 0.5856], ["O", "4c", 0.3439, 0.25, 0.1746], ["O", "8d", 0.0735, 0.0094, 0.2659], ["O", "8d", 0.1583, 0.5148, 0.9216]], "relaxed_in": "r²SCAN", "starting_structure": "a calculated one from the Materials Project"}, "ground_state": {"method": "r²SCAN", "program": "dft", "energy_above_hull_meV_per_atom": 0, "magnetic_order": "none"}, "notes_on_the_results": {"notes": ["A vibration at Γ is imaginary, at 49i cm⁻¹, so the crystal would distort. That vibration's kinetic energy is 60% O, 23% Na and 11% La. The model can't be solved with that vibration. ε∞, which doesn't depend on the vibrations, is 2.78."]}, "run_times": {"this_property": ["r²SCAN DFPT Γ-point phonons, permittivity and Born charges with their ground state (44 atoms, 24 k-points): 33 min on 16 vCPUs (Intel Xeon).", "r²SCAN single point with band energies (44 atoms, 24 k-points, bands at 56 k-points): 42 s on 16 vCPUs (Intel Xeon).", "Together these used 9.0 vCPU-hours."]}}